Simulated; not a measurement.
{"formula": "TlHgBr2F", "space_group": "P2_1/m", "property": "refractive index and optical absorption", "method": {"name": "r²SCAN+rVV10 by independent particles, moved to HSE06's gap, without excitons, local fields, phonons or spin–orbit coupling", "program": "dft", "known_error": "In our tests on 54 crystals with direct gaps over 1.2 eV, it missed the refractive index measured below the gap by 3% on average, while Abbe numbers were about a quarter too high, and absorption near the edge was often only half the measured."}, "notes": ["Local fields would lower the index and the absorption most for light polarised perpendicular to its layers. In our tests on four layered semiconductors, that index less the one within the layers was 0.2 to 0.6 too high, so a large birefringence may be half the real one, and a small one many times too small or of the wrong sign. If p, d or f levels of Tl and Hg form a band edge, spin–orbit coupling mixes them, which can brighten a weak or forbidden transition, though not one that parity forbids, and can shrink the spread between polarisations.", "The onsets share the error of HSE06's gap. In our tests on 150 semiconductors to which it gave 1 to 4 eV, HSE06 missed the measured gap by 0.3 eV on average, and was up to about 1 eV too narrow in ionic ones.", "In our tests on five halides of Tl or Pb, HSE06's gap with the coupling was 0.4 to 1.0 eV narrower than the measured one.", "Coordinates of k are in the reciprocal axes of the conventional cell.", "The remaining notes are on the crystal's structure and ground state.", "Without spin–orbit coupling, the gap in r²SCAN+rVV10 of a halide of Tl or Pb is typically about 10% too narrow."], "values": {"refractive_index_at_long_wavelengths": 2.09, "electronic_permittivity": 4.38, "refractive_index_at_589_nm": 2.2, "refractive_index_at_589_nm_by_polarisation": {"at 24° from c": 2.18, "at 41° from a": 2.19, "along b": 2.24}, "birefringence_at_long_wavelengths": 0.051, "birefringence_at_589_nm": 0.061, "abbe_number": 12, "onset_of_direct_absorption_at_1_per_μm_eV": 3.29, "onset_above_band_gap_eV": 0.27, "onset_of_direct_absorption_at_10_per_μm_eV": 3.45, "direct_absorption_at_589_nm_per_μm": 0, "efficiency_of_an_ideal_solar_cell_0.5_μm_thick_by_direct_absorption_percent": 2.2}, "structure": {"cell": {"a": 8, "b": 4.125, "c": 8.9, "beta": 106.77}, "sites": [["Tl", "2e", 0.2309, 0.25, 0.1005], ["Hg", "2e", 0.8412, 0.25, 0.3131], ["Br", "2e", 0.3934, 0.25, 0.7821], ["Br", "2e", 0.8781, 0.25, 0.6237], ["F", "2e", 0.8971, 0.25, 0.0748]], "relaxed_in": "r²SCAN+rVV10", "starting_structure": "a calculated one from the Alexandria database"}, "ground_state": {"method": "r²SCAN+rVV10", "program": "dft", "energy_above_hull_meV_per_atom": 7, "magnetic_order": "none"}, "notes_on_the_results": {"notes": ["Every transition is moved up by 0.66 eV, which makes the least direct gap 3.24 eV, as in HSE06. The band gap in HSE06 is 3.02 eV, and without phonons nothing is absorbed between the two.", "The transition across r²SCAN+rVV10's least direct gap, at a point near k = (0.4, 0, 0.04), is weak: its Kane energy 2|p|²/m is 0.20 eV, as a mean over polarisations. The first transition at that point whose mean Kane energy is 1 eV or more lies 0.34 eV higher.", "Some polarisation reaches 1 per μm at 3.25 eV, and at 3.38 eV all of them do, a spread of 0.13 eV. The first polarisation lies at 3° from a and the last at 30° from c, 80° apart.", "Up to 10 eV, the mean ε₂, smoothed by 0.1 eV, has peaks of 3.7 at 3.9 eV and 6.2 at 6.3 eV.", "Sunlight (AM1.5G) offers 1.7 mA/cm² above the band gap of 3.02 eV, of which a film 500 nm thick on a mirror, with no reflection at its front, absorbs 0.9 by direct transitions. With only the radiative loss of a perfect absorber with that gap, a film's efficiency would be 2.2%."]}, "run_times": {"this_property": ["HSE06 single point with band energies (10 atoms, 48 k-points, bands at 9 k-points): 50 s on 16 vCPUs (Intel Xeon).", "r²SCAN+rVV10 single point with independent-particle optics (10 atoms, 60 k-points, 30-point k-mesh for the optics, 105 bands, k·p interpolation between the k-points): 61 s on 4 vCPUs (Intel Xeon).", "r²SCAN+rVV10 single point with independent-particle optics (10 atoms, 60 k-points, 1 k-point for the optics, 22 empty bands): 35 s on 4 vCPUs (Intel Xeon).", "Together these used 20 vCPU-minutes."]}}